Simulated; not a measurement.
{"formula": "Y2MoTe3O12", "space_group": "Pnma", "property": "one free layer's structure and bands, and the energy to peel it off the crystal", "method": {"name": "r²SCAN+rVV10, with HSE06 for the gap that is marked so", "program": "dft", "known_error": "In our tests its exfoliation energies lay within the wide scatter of measurements for three crystals and 35% under the one measurement for a fourth, the gaps of 11 monolayers were on average a fifth narrower than tunnelling spectra give on a substrate (which itself narrows them), and the ionisation energies of three dichalcogenides were within 0.15 eV of the usual values on a substrate, so that with the narrow gaps their affinities came out 0.4 to 0.6 eV too large, while wide-gap BN's ionisation energy was 1.5 eV too small. Those tests were all without HSE06."}, "notes": ["X lies along the layer's a, and Y along its b.", "The layer's other figures leave out spin–orbit coupling.", "The shortest contact between the crystal's layers is Te–O.", "The layer was relaxed with about 14 Å of vacuum between its images, keeping its symmetry, and wasn't tested for distortions or unstable vibrations. Its cell is converged to about 0.3% by its stress, with any steps made between relaxations in fixed cells.", "The space group and the ground state are the bulk crystal's, as are the sizes of the errors in the later notes, though their warnings about the method hold for the layer too.", "The remaining notes are on the crystal's structure and ground state.", "In a wide-gap oxide of Ti, V, Nb, Ta, Mo or W, the gap in r²SCAN+rVV10 is typically 0 to 15% below the measured edge of absorption, by our tests."], "caution": "Some of these results are doubtful; see the notes after them.", "structure": {"free_layer": {"layer_group_in_its_standard_setting": "p2_1/m11", "cell": {"a": 5.157, "b": 11.007, "gamma": 90.0}, "columns": ["element", "x", "y", "height_Å"], "atoms": [["Y", 0.7527, 0.0793, -1.08], ["Y", 0.7527, 0.4207, -1.08], ["Y", 0.2473, 0.5793, 1.08], ["Y", 0.2473, 0.9207, 1.08], ["Mo", 0.2439, 0.25, -3.181], ["Mo", 0.7561, 0.75, 3.181], ["Te", 0.2768, 0.5819, -2.963], ["Te", 0.2768, 0.9181, -2.963], ["Te", 0.7199, 0.75, -0.865], ["Te", 0.2801, 0.25, 0.865], ["Te", 0.7232, 0.0819, 2.963], ["Te", 0.7232, 0.4181, 2.963], ["O", 0.1394, 0.25, -4.778], ["O", 0.437, 0.1141, -2.952], ["O", 0.437, 0.3859, -2.952], ["O", 0.9523, 0.5158, -2.804], ["O", 0.9523, 0.9841, -2.804], ["O", 0.1515, 0.75, -2.513], ["O", 0.9571, 0.25, -2.144], ["O", 0.4185, 0.5637, -1.228], ["O", 0.4185, 0.9363, -1.228], ["O", 0.5181, 0.25, -0.59], ["O", 0.9022, 0.6153, -0.177], ["O", 0.9022, 0.8847, -0.177], ["O", 0.0978, 0.1153, 0.177], ["O", 0.0978, 0.3847, 0.177], ["O", 0.4819, 0.75, 0.59], ["O", 0.5815, 0.0637, 1.228], ["O", 0.5815, 0.4363, 1.228], ["O", 0.0429, 0.75, 2.144], ["O", 0.8485, 0.25, 2.513], ["O", 0.0477, 0.0158, 2.804], ["O", 0.0477, 0.4841, 2.804], ["O", 0.563, 0.6141, 2.952], ["O", 0.563, 0.8859, 2.952], ["O", 0.8606, 0.75, 4.778]], "relaxed_in": "r²SCAN+rVV10"}, "bulk_crystal": {"cell": {"a": 17.364, "b": 11.098, "c": 5.189}, "sites": [["Y", "8d", 0.0609, 0.0777, 0.2467], ["Mo", "4c", 0.1772, 0.25, 0.7349], ["Te", "4c", 0.4515, 0.25, 0.7807], ["Te", "8d", 0.1709, 0.5863, 0.7279], ["O", "4c", 0.0377, 0.25, 0.4885], ["O", "4c", 0.1197, 0.25, 0.0234], ["O", "4c", 0.2703, 0.25, 0.849], ["O", "4c", 0.3587, 0.25, 0.354], ["O", "8d", 0.0104, 0.6151, 0.0982], ["O", "8d", 0.071, 0.5633, 0.5832], ["O", "8d", 0.1596, 0.5111, 0.0418], ["O", "8d", 0.1716, 0.1181, 0.5354]], "relaxed_in": "r²SCAN+rVV10", "starting_structure": "a measured one from the Crystallography Open Database"}}, "values": {"exfoliation_energy_meV_per_Å2": 38.6, "exfoliation_energy_meV_per_atom": 62, "exfoliation_energy_without_relaxing_the_layer_meV_per_Å2": 49.0, "layer_band_gap_eV": 3.66, "layer_gap_is_direct": null, "layer_least_direct_gap_eV": 3.71, "layer_least_direct_gap_at": "Γ", "layer_band_gap_hse06_eV": 4.58, "layer_band_gap_with_spin_orbit_eV": 3.65, "layer_ionisation_energy_eV": 7.04, "layer_electron_affinity_eV": 3.37, "layer_magnetic_order": "none", "layer_thickness_between_outermost_nuclei_Å": 9.56, "layer_strain_when_freed_percent": {"least": -0.8, "greatest": -0.6}, "layer_spacing_in_the_crystal_Å": 8.68, "shortest_contact_between_layers_Å": 2.86}, "ground_state": {"method": "r²SCAN+rVV10", "program": "dft", "energy_above_hull_meV_per_atom": 0, "magnetic_order": "none"}, "notes_on_the_results": {"notes": ["The layer's gap comes out indirect, with its valence top at Γ and its conduction bottom at a point 0.7 of the way from Γ to X, but by under 0.1 eV, too little for the method to settle.", "In HSE06, by the DFT code, at the same positions and without spin–orbit coupling, the layer's gap is 4.58 eV, direct or nearly so. The crystal's gap in HSE06 is 4.09 eV.", "In the DFT code's r²SCAN+rVV10, the layer's gap is 3.65 eV with spin–orbit coupling and 3.66 eV without."]}, "run_times": {"this_property": ["r²SCAN+rVV10 single point, 6 runs: from 16 s (36 atoms, 10 k-points, cell with vacuum) to 30 s (72 atoms, 20 k-points) on 16 vCPUs (AMD EPYC), summing to 2.2 min.", "r²SCAN+rVV10 relaxation in a fixed cell, 4 runs (36 atoms, 10 k-points, cell with vacuum): from 24 s (7 steps) to 40 s (9 steps) on 16 vCPUs (AMD EPYC), summing to 1.9 min.", "r²SCAN+rVV10 single point with band energies, 6 runs (36 atoms, cell with vacuum): from 15 s (10 k-points, bands at 10 k-points) to 45 s (8 k-points, bands at 47 k-points) on 16 vCPUs (AMD EPYC), summing to 3.3 min.", "HSE06 single point with band energies, 2 runs (6 k-points): 45 s (72 atoms, bands at 3 k-points) and 56 s (36 atoms, bands at 2 k-points, cell with vacuum) on 32 vCPUs (AMD EPYC).", "r²SCAN+rVV10+SOC single point with band energies (36 atoms, 8 k-points, bands at 12 k-points, cell with vacuum): 65 s on 16 vCPUs (AMD EPYC).", "Together these used 3.2 vCPU-hours."]}}